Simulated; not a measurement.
{"formula": "Ba2BN2F", "space_group": "Pnma", "property": "point defect", "of": {"defect": "V on Ba's site", "site_is_one_of": [["Ba", "4c", 0.0287, 0.25, 0.1654], ["Ba", "4c", 0.1777, 0.25, 0.5144]]}, "method": {"name": "r²SCAN supercell at one k-point, searched from several starting structures in PBEsol, corrected for its size, and set against HSE06's band edges", "program": "VASP 6.6.1, with our DFT code for the band edges and the permittivity, and pydefect 0.10.1 for the correction", "known_error": "Twenty-nine levels of Ti to Cu, nearly all in tetrahedral semiconductors, were 0.2 eV from measured ones on average, but both in gaps of over 3.5 eV were 0.8 too high; formation energies were 0.5 eV off for Schottky and Frenkel pairs, nearly all in halides, and a like calculation of neutral oxygen vacancies was 0.8 eV off."}, "notes": ["Charges from +3 to −1 were calculated, in a supercell of 72 atoms whose images lie 10.5 Å apart. There, at one mean-value k-point, away from Γ, VASP relaxed 29 defect structures with PBEsol, and then, with r²SCAN, the best at each charge that the defect held. A relaxation stops, often at its first step in the second functional, once it is predicted to gain under 4 meV more in the first or 8 meV in the second, and that gain is counted. One that runs out of steps may have up to 50 meV left. The size correction (after Kumagai and Oba) uses a static permittivity of 12.8 to 13.0 by axis.", "Only the nearest neighbours are listed, so longer bonds may be left out.", "The remaining notes are on the crystal's structure and ground state.", "The gap in r²SCAN is typically 20 to 30% too narrow, by our tests."], "caution": "Some of these results are doubtful; see the notes after them.", "values": {"stable_charges": null, "transition_levels": null, "formation_energy_with_fermi_level_at_valence_band_top_eV": null, "formation_energy_with_fermi_level_in_mid_gap_eV": null}, "structure": {"cell": {"a": 10.607, "b": 4.192, "c": 10.536}, "sites": [["Ba", "4c", 0.0287, 0.25, 0.1654], ["Ba", "4c", 0.1777, 0.25, 0.5144], ["B", "4c", 0.2226, 0.25, 0.8299], ["N", "4c", 0.1422, 0.25, 0.9293], ["N", "4c", 0.3111, 0.25, 0.7397], ["F", "4c", 0.4495, 0.25, 0.0949]], "relaxed_in": "r²SCAN", "starting_structure": "a guess, made by putting other elements into another crystal's structure, and relaxing or resizing it with learned potentials"}, "ground_state": {"method": "r²SCAN", "program": "our DFT code", "energy_above_hull_meV_per_atom": 0, "magnetic_order": "none"}, "notes_on_the_results": {"notes": ["The band edges are HSE06's, by our DFT code, 3.7 eV apart. Aligned by the mean electrostatic potential, HSE06's valence-band top lies 0.48 eV below r²SCAN's, and its conduction-band bottom 0.32 eV above r²SCAN's, whose gap is 2.89 eV with the supercell's settings. Unless it is said below, a deep level stays put while those edges move, so its depth changes by that edge's shift.", "The defect's levels aren't settled, since at a charge of +3 and +1 a run didn't finish or didn't settle.", "The study goes on without counting those runs of the defect, so none of the numbers below is settled. As the Fermi level rises through the gap, the defect's charge goes from +3 to +2, then 0, then −1. (+3/+2) lies 0.74 eV above the valence-band top and 2.95 eV below the conduction-band bottom. (+2/0) lies 1.96 eV above the valence-band top and 1.73 eV below the conduction-band bottom. It takes more than one electron at once (negative U), and there the charge +1 lies 0.60 eV higher. (0/−1) lies 3.32 eV above the valence-band top and 0.37 eV below the conduction-band bottom.", "At a charge of +3, it has 4 N at 1.80 to 1.84 Å, where Ba had 1 F at 2.66 Å and 5 N at 2.76 to 2.95 Å (of which 1 N is now 4.31 Å away and 1 F is now 3.56 Å away), and lies 0.9 Å off the site, and one N atom has moved 1.5 Å towards the defect's site. At a charge of +2, with one unpaired electron and 85% of the atoms' spin on one V, it has 4 N at 1.89 to 1.94 Å, where Ba had 1 F at 2.66 Å and 5 N at 2.76 to 2.95 Å (of which 1 N is now 4.21 Å away and 1 F is now 3.46 Å away), and lies 0.8 Å off the site, and one N atom has moved 1.3 Å towards the defect's site. At a charge of 0, with three unpaired electrons and 91% of the atoms' spin on one V, it has 3 N at 2.01 to 2.05 Å, where Ba had 1 F at 2.66 Å and 5 N at 2.76 to 2.95 Å (of which 2 N are now 3.81 to 4.06 Å away and 1 F is now 3.34 Å away), and lies 0.9 Å off the site. At a charge of −1, with four unpaired electrons and 84% of the atoms' spin on one V, it has 3 N at 2.06 to 2.13 Å, where Ba had 1 F at 2.66 Å and 5 N at 2.76 to 2.95 Å (of which 2 N are now 3.92 to 3.95 Å away and 1 F is now 3.48 Å away), and lies 1.1 Å off the site.", "Formation energy, not settled: 3.41 eV with the Fermi level in mid-gap (−1.02 eV at the valence-band top and 3.27 eV at the conduction-band bottom), under the conditions of growth that favour the defect most, with chemical potentials, counted from the elements at 0 K, of −0.95 eV for V and −0.61 eV for Ba, in equilibrium with solid BaF₂ from the Materials Project, solid BN from the Materials Project, solid VB from the Materials Project and solid Ba₂VN₃ from the Materials Project. Where the energy is below zero, the defect would form until it had moved the Fermi level.", "At a charge of +3 the defect can capture an electron from the conduction-band bottom, which frees 2.95 eV. Its luminescence isn't settled, since its levels aren't, so these numbers are only for information. The atoms then move, by 3.3 amu^½ Å in mass-weighted distance, and give 0.89 eV to phonons, so the emission peaks at 2.06 eV. Of that relaxation, 0.40 eV is the correction for the cell's size, mostly for the ions' polarisation beyond it. The motion and its forces are only those within the cell. By the forces that set off that motion, the phonons' mean energy is 84 meV, and so the Huang–Rhys factor is 11. That makes the band 0.64 eV wide at half its height in the cold, and 0.67 eV at 300 K. The two states' parabolas cross 1.2 eV up, which is the classical barrier to capture without light. Any error in HSE06's gap passes into these energies.", "At a charge of +3, +1 and 0 at least one starting structure didn't settle, or rearranged the whole cell, and is left out. It didn't settle on every site, so a lower one may have been missed. Where V has a partly filled d or f shell, its levels are less sure, since r²SCAN misplaces such a shell."]}, "run_times": {"this_property": ["Our DFT code, r²SCAN single point (24 atoms, 24 k-points): 17 s on 4 vCPUs (AMD EPYC).", "Our DFT code, HSE06 single point with band energies (24 atoms, 32 k-points, bands at 1 k-point): 1.7 min on 32 vCPUs (AMD EPYC).", "Our DFT code, r²SCAN single point with band energies (24 atoms, 63 k-points, bands at 4 k-points): 26 s on 4 vCPUs (AMD EPYC).", "Our DFT code, r²SCAN DFPT Γ-point phonons, permittivity and Born charges with their ground state (24 atoms, 32 k-points, further k-points of its own for the field's response): 66 s on 16 vCPUs (AMD EPYC).", "pydefect, finite-size charge corrections, 26 runs: 2 to 3 s each on 4 vCPUs, summing to 63 s.", "Its runs, timed or not, include those on the perfect crystal, and any on an element, but not those behind its hull of competing phases."]}}